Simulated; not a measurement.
{"formula": "Tl2MnBr5", "space_group": "Cm", "property": "orbital make-up of the electronic states", "method": {"name": "r²SCAN+U+rVV10 (U = 1.7 eV on Mn), with Löwdin's projections of the states", "program": "our DFT code", "known_error": "In our tests on eleven compounds of Cr to Ni, VASP's U, which acts on other orbitals than our DFT code's, gave the d states 1 to 9 points more of the valence edge, in one made the lowest empty state another band's, and moved the d states' centre up by up to 0.4 eV and the anion's p down by up to 0.6 in the five where those were compared, while another choice of orbitals often changes a share by 10 to 60% of itself."}, "notes": ["Our DFT code projects the states on free atoms' orbitals, made orthogonal by Löwdin's method, and our own script averages over energy, so counts and shares are approximate.", "A shell's centre is the mean energy of the middle 80% of its filled states, over all its element's atoms, and its marks are the means around their 10% and 90% points. Its count includes its share of the bonds, so a formally empty shell has one too.", "Energies are from the valence-band top, and states are counted down to −12 eV, or −17 for Tl 6s, Tl 6p and Br 4p. A shell may have gaps between its marks, so its centre is a mean and needn't be a level. Weight in a distant band can pull a mark far out, and the centre too.", "The U lowers the filled states of the shell that it acts on and raises the empty ones, so these figures depend on its size.", "The shares of the highest filled and the lowest empty state are means over any states that are degenerate with them. Those within 0.3 eV can differ, since a flatter band nearby can outweigh that state.", "The rest of the states lies in shells that aren't named, such as most elements' outer s, or in no orbital, as between the atoms. Most metals' empty p shells aren't projected on, so their neighbours' counts and shares take in part of that weight.", "These states are calculated without spin–orbit coupling, which would split Br 4p and Tl 6p.", "The remaining notes are on the crystal's structure and ground state.", "In our tests on five chlorides and bromides, the gap in r²SCAN with a U was up to 1.5 eV too narrow.", "r²SCAN+U+rVV10 can choose the wrong magnetic order, or give one to a crystal that really has none."], "caution": "The crystal's structure or ground state is in some doubt; see the notes after the results.", "structure": {"cell": {"a": 11.669, "b": 7.47, "c": 7.697, "beta": 128.66}, "sites": [["Tl", "2a", 0, 0, 0], ["Tl", "2a", 0.4981, 0, 0.4499], ["Mn", "2a", 0.2217, 0, 0.6822], ["Br", "2a", 0.9509, 0, 0.3828], ["Br", "4b", 0.2413, 0.2307, 0.9299], ["Br", "4b", 0.2826, 0.232, 0.5215]], "relaxed_in": "r²SCAN+U+rVV10 (U = 1.7 eV on Mn)", "starting_structure": "a calculated one from the Open Quantum Materials Database"}, "values": {"filled_shells": {"Tl 6s": {"electrons_per_atom": 2.0, "centre_eV": -3.77, "lower_mark_eV": -4.9, "upper_mark_eV": -1.0}, "Tl 6p": {"electrons_per_atom": 0.8, "centre_eV": null, "lower_mark_eV": null, "upper_mark_eV": -1.2}, "Mn 3d": {"electrons_per_atom": 5.2, "centre_eV": -3.77, "lower_mark_eV": -4.6, "upper_mark_eV": -1.5}, "Br 4p": {"electrons_per_atom": 5.4, "centre_eV": -1.95, "lower_mark_eV": -4.0, "upper_mark_eV": -0.6}}, "shares_within_0.3_eV_of_the_valence_band_top_percent": {"Br 4p": 85, "Mn 3d": 11, "Tl 6p": 1, "Tl 6s": 1, "the rest": 2}, "shares_within_0.3_eV_of_the_conduction_band_bottom_percent": {"Br 4p": 73, "Mn 3d": 25, "Tl 6p": 1, "the rest": 2}, "shares_of_the_highest_filled_state_percent": {"Br 4p": 84, "Mn 3d": 12, "Tl 6p": 1, "the rest": 2}, "shares_of_the_lowest_empty_state_percent": {"Br 4p": 68, "Mn 3d": 25, "Tl 6p": 4, "the rest": 3}, "other_spins_edge_below_the_valence_band_top_eV": 0.35, "other_spins_edge_above_the_conduction_band_bottom_eV": 2.54, "top_and_bottom_have_opposite_spins": false}, "ground_state": {"method": "r²SCAN+U+rVV10", "program": "our DFT code", "energy_above_hull_meV_per_atom": 93, "magnetic_order": "ferromagnetic"}, "notes_on_the_results": {"notes": ["Part of Tl 6p lies far down, among the s bands, which pull its lower mark down to −14.5 eV, and can pull its centre too, which comes out at −4.36 eV, so neither is given as a value.", "The remaining notes are on the crystal's structure and ground state.", "The crystal's relaxation began in space group I4mm with 8 atoms in the primitive cell, and didn't keep that symmetry.", "The electrons with a U may settle in several states, and this is the lowest that a search found in this cell."]}, "run_times": {"this_property": ["Our DFT code, r²SCAN+U+rVV10 single point with density of states (32 atoms, 75 k-points, 243-point k-mesh for the density of states, spin-polarised): 19 min on 16 vCPUs (Intel Xeon)."]}}